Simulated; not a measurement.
{"formula": "Mn2TaTe3", "space_group": "P2_1/m", "property": "orbital make-up of the electronic states", "method": {"name": "r²SCAN+rVV10, with Löwdin's projections of the states", "program": "our DFT code", "known_error": "In our tests on 61 crystals, our DFT code and VASP agreed within 0.05 eV on a centre and 1 point on a share nine times in ten, but another choice of orbitals often changes a share by 10 to 60% of itself, and typically moves a centre by 0.1 eV, or by 0.3 for an early metal's d and 0.7 for a metal's p."}, "notes": ["Our DFT code projects the states on free atoms' orbitals, made orthogonal by Löwdin's method, and our own script averages over energy, so counts and shares are approximate.", "A shell's centre is the mean energy of the middle 80% of its filled states, over all its element's atoms, and its marks are the means around their 10% and 90% points. Its count includes its share of the bonds, so a formally empty shell has one too.", "Energies are from the Fermi level, and states are counted down to −12 eV, or −17 for Ta 5d, Te 5s and Te 5p. A shell may have gaps between its marks, so its centre is a mean and needn't be a level. Weight in a distant band can pull a mark far out, and the centre too.", "Densities of states are of both spins, and are converged to about 5%, except beside narrow peaks and in dips. Those at the Fermi level are averaged over about 0.1 eV, so beside a steep edge they take in its tail.", "The rest of the states lies in shells that aren't named, such as most elements' outer s, or in no orbital, as between the atoms. Most metals' empty p shells aren't projected on, so their neighbours' counts and shares take in part of that weight.", "These states are calculated without spin–orbit coupling, which would split Ta 5d and Te 5p.", "The remaining notes are on the crystal's structure and ground state.", "The magnetic orders were compared without spin–orbit coupling, which is strong on Ta, and can change which is lowest.", "r²SCAN+rVV10 can give a metal moments that are too large, or that the real one lacks, and can choose the wrong order.", "r²SCAN's large moments on Mn made several metals' volumes over 5% too large in our tests."], "structure": {"cell": {"a": 7.779, "b": 3.832, "c": 10.537, "beta": 103.51}, "sites": [["Mn", "2e", 0.0536, 0.25, 0.4243], ["Mn", "2e", 0.6149, 0.25, 0.0873], ["Ta", "2e", 0.2021, 0.25, 0.702], ["Te", "2e", 0.5664, 0.25, 0.8251], ["Te", "2e", 0.7059, 0.25, 0.4772], ["Te", "2e", 0.9639, 0.25, 0.166]], "relaxed_in": "r²SCAN+rVV10", "starting_structure": "a calculated one from the Alexandria database"}, "values": {"filled_shells": {"Mn 3d": {"electrons_per_atom": 5.6, "centre_eV": -3.14, "lower_mark_eV": -4.7, "upper_mark_eV": -1.3}, "Ta 5d": {"electrons_per_atom": 4.2, "centre_eV": -2.71, "lower_mark_eV": -6.7, "upper_mark_eV": -0.6}, "Te 5s": {"electrons_per_atom": 1.8, "centre_eV": -11.93, "lower_mark_eV": -12.7, "upper_mark_eV": -7.8}, "Te 5p": {"electrons_per_atom": 4.4, "centre_eV": -3.55, "lower_mark_eV": -5.6, "upper_mark_eV": -1.4}}, "states_at_the_fermi_level_per_eV_per_atom": 0.27, "mean_states_per_eV_per_atom_in_ranges_from_the_fermi_level": {"−1.5 to 0 eV": 0.46, "−0.3 to 0 eV": 0.33, "0 to 0.3 eV": 0.35, "0 to 1.5 eV": 0.63}, "shares_at_the_fermi_level_percent": {"Ta 5d": 41, "Mn 3d": 29, "Te 5p": 22, "Te 5s": 1, "the rest": 7}, "states_at_the_fermi_level_per_eV_per_atom_of_its_element": {"Mn 3d": 0.24, "Ta 5d": 0.67, "Te 5s": 0.005, "Te 5p": 0.12}}, "ground_state": {"method": "r²SCAN+rVV10", "program": "our DFT code", "energy_above_hull_meV_per_atom": 137, "magnetic_order": "antiferromagnetic"}, "notes_on_the_results": {"notes": ["Within 1.5 eV of the Fermi level the density of states, per eV and atom and averaged over about 0.1 eV, is highest (1.23) at +1.35 eV. Within 1.5 eV of the Fermi level it is lowest (0.25) at +0.45 eV."]}, "run_times": {"this_property": ["Our DFT code, r²SCAN+rVV10 single point with density of states (24 atoms, 108 k-points, 595-point k-mesh for the density of states, spin-polarised): 7.9 min on 16 vCPUs (Intel Xeon)."]}}